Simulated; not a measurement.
{"formula": "NbO2F", "space_group": "P-1", "property": "band gap", "method": {"name": "HSE06, without phonons or spin–orbit coupling, but for the values that name the coupling", "program": "dft", "known_error": "In our tests on 25 oxides of early transition metals to which it gave 2 to 4 eV, HSE06 missed the measured gap, mostly an edge of absorption, by 0.4 eV on average, and was usually too wide."}, "values": {"band_gap_eV": 2.84, "gap_type": "direct", "valence_top_at": "Γ", "conduction_bottom_at": "Γ", "least_direct_gap_eV": 2.84, "band_gap_with_spin_orbit_eV": 2.83}, "measured": ["Measured on NbO2F (alloy, Pm-3m): band gap 3.29 eV (UV-vis diffuse reflectance).", "Measured on NbO2F (alloy, Pm-3m): band gap 3.1 eV (diffuse reflectance).", "Measured on NbO2F (ReO3 type, Pm-3m): optical gap 3.1 eV (diffuse reflectance)."], "structure": {"cell": {"a": 5.472, "b": 5.577, "c": 13.614, "alpha": 87.02, "beta": 88.96, "gamma": 61.5}, "sites": [["Nb", "2i", 0.1235, 0.2064, 0.917], ["Nb", "2i", 0.1787, 0.1608, 0.4166], ["Nb", "2i", 0.4712, 0.5158, 0.7508], ["O", "1a", 0, 0, 0], ["O", "1b", 0, 0, 0.5], ["O", "1c", 0, 0.5, 0], ["O", "1f", 0.5, 0, 0.5], ["O", "2i", 0.1613, 0.6618, 0.1702], ["O", "2i", 0.1624, 0.6752, 0.6692], ["O", "2i", 0.324, 0.345, 0.3353], ["O", "2i", 0.3624, 0.3035, 0.8315], ["F", "1d", 0.5, 0, 0], ["F", "1g", 0, 0.5, 0.5], ["F", "2i", 0.3409, 0.8287, 0.336], ["F", "2i", 0.3336, 0.8254, 0.8371]], "relaxed_in": "r²SCAN", "starting_structure": "a calculated one from the Materials Project"}, "ground_state": {"method": "r²SCAN", "program": "dft", "energy_above_hull_meV_per_atom": 95, "band_gap_eV": 1.84, "magnetic_order": "none"}, "notes_on_the_results": {"notes": ["The gap with spin–orbit coupling is HSE06's, less the 0.01 eV that the coupling takes from the gap in r²SCAN on this structure.", "The remaining notes are on the crystal's structure and ground state.", "The crystal lies 95 meV per atom above another structure of this formula, one from our own calculations in space group P3_121."]}, "run_times": {"this_property": ["HSE06 single point with band energies (24 atoms, 32 k-points, bands at 5 k-points): 59 s on 16 vCPUs (Intel Xeon).", "r²SCAN+SOC single point with band energies (24 atoms, 32 k-points, with a search for the band edges over many further k-points): 26 s on 16 vCPUs (Intel Xeon).", "Together these used 23 vCPU-minutes.", "Of these, the runs added for a study of the band edges with spin–orbit coupling (methods run: r²SCAN+SOC) used 6.9 vCPU-minutes.", "A calculation may also rest on runs that weren't added for it."]}}